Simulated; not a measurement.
{"formula": "BiScO3", "space_group": "C2/c", "property": "point defect", "of": {"defect": "Zr on Sc's site", "site": ["Sc", "4e", 0, 0.2479, 0.25]}, "method": {"name": "r²SCAN supercell at one k-point, searched from several starting structures in PBEsol, relaxed in VASP, given its energies by single points in our DFT code, corrected for its size, and set against HSE06's band edges", "program": "VASP 6.6.1 for the supercells' structures, with our DFT code for their energies, our DFT code for the band edges and the permittivity, and pydefect 0.10.1 for the correction", "known_error": "Twenty donors' levels were 0.15 eV from measured ones on average, but the seven deeper than 0.1 eV were 0.4 off and the worst 1.4; formation energies were 0.5 eV off for Schottky and Frenkel pairs, nearly all in halides, and a like calculation of neutral oxygen vacancies was 0.8 eV off. All those tests but the oxygen vacancies' had VASP's energies for the supercells, and not our DFT code's. The cells weren't relaxed again in our DFT code, which would usually change the energies only slightly. A capture's relaxation and emission peak are more sensitive to that."}, "notes": ["Charges from +1 to −1 were calculated, in a supercell of 60 atoms whose images lie 9.9 Å apart. There, at one mean-value k-point, away from Γ, VASP relaxed eleven defect structures with PBEsol, and then, with r²SCAN, the best at each charge that the defect held. A relaxation stops, often at its first step in the second functional, once it is predicted to gain under 4 meV more in the first or 8 meV in the second, and that gain is counted. One that runs out of steps may have up to 50 meV left. The size correction (after Kumagai and Oba) uses a static permittivity of 22 to 55 by axis. Of two sites it is on the one that is lowest at a charge of +1, by 0.03 eV in PBEsol. Its other charges were started only there, and on another site its levels may differ.", "Where Zr has a partly filled d or f shell, its levels are less sure, since r²SCAN misplaces such a shell.", "The remaining notes are on the crystal's structure and ground state.", "With spin–orbit coupling a gap in r²SCAN is usually too narrow, so it needn't be nearer the real one than the gap without."], "caution": "Some of these results are doubtful; see the notes after them.", "structure": {"cell": {"a": 9.889, "b": 5.834, "c": 10.063, "beta": 108.47}, "sites": [["Bi", "8f", 0.1354, 0.1826, 0.6337], ["Sc", "4c", 0.25, 0.25, 0], ["Sc", "4e", 0, 0.2479, 0.25], ["O", "8f", 0.0809, 0.182, 0.082], ["O", "8f", 0.1474, 0.0317, 0.8344], ["O", "8f", 0.1602, 0.4642, 0.3673]], "relaxed_in": "r²SCAN", "starting_structure": "a calculated one from the Materials Project"}, "values": {"host_band_gap_eV": 3.89, "stable_charges": [1, 0, -1], "transition_levels": [{"charges": "+1/0", "above_valence_band_eV": 3.31, "below_conduction_band_eV": 0.58, "kind": "electron localised at the defect"}, {"charges": "0/-1", "above_valence_band_eV": null, "below_conduction_band_eV": null}], "formation_energy_with_fermi_level_at_valence_band_top_eV": {"+1": -2.09, "0": 1.22, "-1": 4.81}, "formation_energy_with_fermi_level_in_mid_gap_eV": -0.14, "growth_for_these_energies": {"favours_the_defect": "most", "chemical_potentials_from_elements_at_0_K_eV": {"Zr": -6.95, "Sc": -6.43}, "in_equilibrium_with": ["the phases into which the crystal would decompose, in its place", "elemental Bi", "solid Bi₂O₃ from the Materials Project", "solid ZrO₂ from the Materials Project"]}, "unpaired_electrons": {"+1": 0, "0": 1, "-1": 0}, "capture_of_a_carrier": {"charge_before": 0, "captures": "hole", "zero_phonon_line_eV": 3.31, "relaxation_energy_eV": 1.5, "mean_phonon_energy_meV": 31, "huang_rhys_factor": null, "classical_barrier_to_nonradiative_capture_eV": 0.55, "emission_peak_if_radiative_eV": 1.81, "emission_width_at_300_K_eV": 0.69}}, "ground_state": {"method": "r²SCAN", "program": "our DFT code", "energy_above_hull_meV_per_atom": 25, "magnetic_order": "none"}, "notes_on_the_results": {"notes": ["Aligned by the mean electrostatic potential, HSE06's valence-band top lies 0.48 eV below r²SCAN's, and its conduction-band bottom 0.19 eV above r²SCAN's, whose gap is 3.21 eV with the supercell's settings. These values leave out spin–orbit coupling, which narrows the ground state's gap by 0.28 eV. Unless it is said below, a deep level stays put while those edges move, so its depth changes by that edge's shift.", "The formation energies and levels are from single points in our DFT code with r²SCAN, at the same k-point, on the structures that VASP relaxed: the perfect cell's and the defect's at charges of +1, 0 and −1, and also as the trapped electron distorts it. The elements' energies are our DFT code's too, as the chemical potentials are. The structures, the spins, the orbitals that decide which states count and the relaxation that follows a capture are VASP's. So are r²SCAN's own gap and band edges above, and the energy by which the perfect crystal traps a carrier, which therefore compares only roughly with the energies here.", "At the level (+1/0) the electron is localised on a single Bi (one with 4 O neighbours). Its energy is taken from the orbital that it fills, in the distorted cell with that orbital empty, since r²SCAN would spread it out, and moves with the conduction-band bottom from r²SCAN to HSE06. The level (0/−1) isn't settled, since if the localised electron comes out too deep, it comes out too near the conduction band. The crossing (+1/−1) doesn't depend on that, and lies 3.45 eV above the valence-band top.", "At a charge of +1, it has 6 O at 2.04 to 2.18 Å, where Sc had 6 O at 2.08 to 2.17 Å. At a charge of −1, it has 6 O at 2.00 to 2.22 Å, where Sc had 6 O at 2.08 to 2.17 Å, and one O atom has moved 1.0 Å off its site. At a charge of 0 the defect has the localised electron. 58% of its orbital is on one Bi. The Bi's 4 bonds to O, of 2.21 to 2.45 Å, change by between −0.08 and +1.10 Å. The Bi moves 0.45 Å relative to those neighbours.", "These energies put the crystal 25 meV per atom above its competing phases of other formulas, which is within the functional's error, so it is taken as level with them, which narrows the chemical potentials' range or fixes them.", "At a charge of 0 the defect can capture a hole from the valence-band top, which frees 3.31 eV. The atoms then move, and give 1.50 eV to phonons, so the emission peaks at 1.81 eV. Of that relaxation, 0.30 eV is the correction for the cell's size, mostly for the ions' polarisation beyond it. The motion and its forces are only those within the cell. By the forces that set off that motion, the phonons' mean energy is 31 meV, and so the Huang–Rhys factor is 49. That makes the band 0.51 eV wide at half its height in the cold, and 0.69 eV at 300 K. The two states' parabolas cross 0.55 eV up, which is the classical barrier to capture without light. Any error in HSE06's gap passes into these energies. Stiff modes rule the phonons' mean energy, and far softer ones may rule the atoms' motion, so that Huang–Rhys factor can't be trusted. The hole is taken from its band's edge, though by this method it first traps itself in this crystal, by 0.54 eV, which would lower the zero-phonon line by as much. In our tests in GaN, this method's emission peaks were 0.15 to 0.9 eV too low.", "By this method an electron also traps itself in the perfect crystal, by perhaps 0.20 eV, so no more than the rest of its depth binds it to the defect.", "These numbers aren't settled, and are only for information. Counted from the valence-band top, the runs put the level (0/−1) at 3.59 eV.", "O₂ is taken as no richer than at 1000 K and 1 bar, and all else is at 0 K. With the Fermi level less than 2.09 eV above the valence-band top its energy is below zero, so it would form until it had pushed the Fermi level back.", "The charge 0 is stable by only 0.14 eV, which is within this method's error, so it may not be stable at all. Only the nearest neighbours are listed, so longer bonds may be left out. In such a compound of Bi, HSE06's gap may be too wide as well as too narrow, and the levels' depths err with it. The edges' error also passes into the formation energies of charged states, and of those with a shallow or localised carrier.", "The remaining notes are on the crystal's structure and ground state.", "The crystal's relaxation began in space group Cc with 20 atoms in the primitive cell, and ended within 0.03 Å of the higher symmetry of space group C2/c.", "Without spin–orbit coupling, a wide gap in r²SCAN of an oxide of Bi is typically within about 10% of the measured edge of absorption."]}, "run_times": {"this_property": ["Our DFT code, r²SCAN single point, 6 runs: from 11 s (20 atoms, 32 k-points) to 68 s (60 atoms, 1 k-point, spin-polarised) on 4 vCPUs, summing to 3.4 min.", "Our DFT code, r²SCAN single point (20 atoms, 192 k-points): 18 s on 16 vCPUs (AMD EPYC).", "Our DFT code, HSE06 single point with band energies (20 atoms, 24 k-points, bands at 1 k-point): 76 s on 16 vCPUs (AMD EPYC).", "Our DFT code, r²SCAN single point with band energies, 2 runs (20 atoms, 64 k-points): 17 s (bands at 4 k-points) and 50 s (bands at 13 k-points) on 4 vCPUs.", "Our DFT code, r²SCAN DFPT Γ-point phonons, permittivity and Born charges with their ground state (20 atoms, 32 k-points, further k-points of its own for the field's response): 2.5 min on 4 vCPUs (AMD EPYC 9R45).", "Our DFT code, r²SCAN DFPT Γ-point phonons with their ground state (20 atoms, 147 k-points): 7 s on one H100 GPU.", "pydefect, finite-size charge corrections, 20 runs: 2 to 3 s each on 4 vCPUs, summing to 48 s.", "Its runs, timed or not, include those on the perfect crystal, and any on an element, but not those behind its hull of competing phases."]}}